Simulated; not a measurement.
{"material": "amorphous Al₃₁Ti₂₄B₂₃Si₂₂ oxide", "family": "silicate glasses and oxynitrides", "design": {"base": "Si", "second": "Al", "second_percent": 31, "third": "B", "third_percent": 23, "fourth": "Ti", "fourth_percent": 24, "nitrogen": 0}, "nominal_atomic_percent": {"Al": 11.36, "B": 8.42, "O": 63.37, "Si": 8.06, "Ti": 8.79}, "method": "One cell of this glass, which learned potentials quenched from the melt and DFT then relaxed. One cell's values scatter about the glass's. Springs kept the hot anions from pairing. So fast a quench leaves more disorder than a real glass has, and the composition may really crystallise or unmix. VASP then calculated the cells in r²SCAN+rVV10 at one k-point, without spin. A cell counts as relaxed if no force is over 0.15 eV/Å. A learned potential proposes how the ions follow a strain or a field, and directions in which it slides are pinned. That can leave one cell's modulus a fifth too high. The moduli are Voigt's averages, an upper bound. Neighbours are counted within 1.32 times the cation's usual distance to its three nearest anions, and their means are over the cations. The mean bond length averages each kind of bond's median. The formation energy is from the elements' crystals and molecules, whose runs had their own cutoff and k-meshes, with no correction. The electrons' responses are plain r²SCAN's. The spectrum is of independent electrons on a finer mesh, with the empty bands raised by HSE06's shift. Tauc's line is fitted where α is 30,000 to 200,000 per cm, and no gap is given where it ends well below the cells' lowest transitions. The index is at 633 nm, from ε∞ in a finite field, with that spectrum's dispersion.", "check_against_measurements": {"summary": "Against measurements on dense films and bulk glasses of oxides and oxynitrides, this method's mean error, and its root-mean-square error in a change, were: density 1% low and 5% (45 cases); Young's modulus 18% low and 21% (29 cases); index 1% high and 3% (34 cases); dielectric constant κ 3% low and 37% (76 cases); Tauc gap 13% low and 23% (31 cases, and 1 with no value). Over amorphous materials of all sorts, they were 1% high and 2% for 50 bond lengths, and 1% high and 13% for 53 coordination numbers. No formation energy or thermal conductivity was compared.", "properties": {"density": {"bar": "met", "least_change_taken_as_resolved": "12%"}, "Young's modulus": {"bar": "missed, with an error in a change of 21% (23% among films), against a bar of 11% and 64% for predicting no change", "least_change_taken_as_resolved": "26%"}, "refractive index": {"bar": "missed, with an error in a change of 4.1% among films, against a bar of 3.5% and 19% for predicting no change", "least_change_taken_as_resolved": "7%"}, "dielectric constant κ": {"bar": "missed, with an error in a change of 37% (45% among films), against a bar of 15% and 90% for predicting no change", "least_change_taken_as_resolved": "45%"}, "Tauc gap": {"bar": "missed, with an error in a change of 23%, against a bar of 9% and 39% for predicting no change", "least_change_taken_as_resolved": "26%"}, "mean bond length": {"bar": "missed, with an error in a change of 2.7% among films, against a bar of 2% and 22% for predicting no change", "least_change_taken_as_resolved": "4%"}, "mean coordination number": {"bar": "missed, with an error in a change of 13% (15% among films), against a bar of 10% and 69% for predicting no change", "least_change_taken_as_resolved": "17%"}}}, "atoms_in_the_cell": {"Al": 11, "B": 9, "O": 64, "Si": 8, "Ti": 9}, "density_g_per_cm3": 2.574, "youngs_modulus_gpa": 63.349, "mean_coordination": 3.865, "mean_bond_length_angstrom": 1.675, "formation_energy_ev_per_atom": -2.984, "static_dielectric_constant": 6.562, "refractive_index": 1.69, "tauc_gap_ev": 4.576, "bulk_modulus_gpa": 51.951, "shear_modulus_gpa": 24.426, "electronic_dielectric_constant": 2.782, "hse06_gap_between_levels_at_gamma_ev": 3.979, "failures": [], "structure_from_the_learned_potential": {"cubic_cell_side_angstrom": 11.013, "positions_angstrom": {"Al": [[6.826, 6.148, 2.925], [7.96, 1.97, 6.006], [0.255, 4.935, 9.79], [9.422, 8.261, 5.438], [9.394, 9.796, 1.361], [9.506, 5.066, 1.589], [0.478, 2.14, 8.257], [10.108, 1.366, 0.07], [2.785, 3.539, 10.993], [2.661, 4.061, 8.081], [0.576, 10.679, 6.124]], "B": [[3.654, 3.049, 4.658], [5.92, 1.952, 1.815], [4.722, 4.8, 1.643], [7.768, 9.838, 3.457], [0.143, 6.675, 3.684], [0.315, 7.783, 8.872], [7.998, 5.287, 9.339], [9.876, 9.904, 9.647], [5.761, 8.933, 2.529]], "O": [[10.738, 8.921, 9.416], [1.979, 2.566, 7.523], [8.976, 10.395, 8.736], [10.394, 1.138, 1.841], [3.481, 7.997, 6.658], [0.216, 1.758, 9.897], [6.402, 9.819, 3.324], [10.824, 9.388, 2.196], [8.724, 5.279, 8.186], [2.286, 9.774, 2.688], [3.105, 7.381, 1.051], [3.648, 2.216, 10.27], [4.453, 0.847, 8.023], [9.144, 3.561, 2.491], [7.546, 4.137, 9.938], [2.104, 1.129, 2.308], [7.36, 5.976, 4.512], [4.109, 4.12, 5.387], [6.287, 7.686, 2.249], [10.696, 7.382, 4.701], [9.008, 2.188, 4.513], [6.334, 5.559, 6.854], [0.127, 6.608, 9.444], [8.427, 10.733, 2.569], [2.156, 10.639, 6.703], [2.683, 5.68, 7.499], [1.668, 3.431, 1.276], [3.951, 7.887, 4.092], [5.958, 7.889, 5.736], [0.362, 0.061, 4.469], [0.68, 3.032, 3.743], [10.679, 0.813, 7.228], [3.256, 10.232, 11.002], [6.4, 2.711, 5.958], [4.019, 4.655, 0.621], [6.868, 1.847, 2.804], [8.085, 0.288, 6.381], [8.732, 2.754, 7.34], [8.48, 9.031, 4.204], [10.151, 9.602, 6.429], [6.249, 1.94, 9.512], [5.433, 5.094, 2.638], [1.164, 7.95, 7.802], [5.65, 8.072, 10.685], [4.854, 1.138, 1.758], [4.466, 3.512, 8.198], [1.364, 6.903, 3.137], [10.828, 3.889, 8.314], [7.725, 6.48, 9.889], [4.571, 10.102, 5.576], [10.405, 5.564, 3.146], [8.387, 7.379, 6.486], [7.959, 5.932, 1.586], [6.157, 2.934, 0.872], [3.236, 3.314, 3.376], [10.277, 4.694, 0.144], [9.884, 10.591, 10.86], [8.438, 1.956, 0.217], [4.622, 9.325, 1.896], [3.606, 1.79, 5.152], [3.279, 7.681, 9.262], [1.954, 4.365, 9.715], [8.374, 8.636, 0.626], [9.982, 4.469, 5.844]], "Si": [[9.319, 10.809, 7.231], [4.488, 8.48, 5.519], [4.682, 2.047, 9.064], [2.656, 7.256, 7.808], [9.509, 4.139, 7.379], [1.896, 2.726, 2.668], [7.153, 2.737, 10.602], [7.049, 6.716, 5.927]], "Ti": [[10.149, 3.841, 4.138], [8.661, 1.742, 2.719], [0.652, 10.847, 2.774], [2.756, 7.975, 2.722], [5.439, 4.026, 6.598], [3.541, 10.878, 1.606], [3.69, 0.445, 6.408], [3.891, 8.417, 10.784], [7.209, 7.386, 0.346]]}}, "structure_relaxed_by_dft": {"cubic_cell_side_angstrom": 11.019, "positions_angstrom": {"Al": [[6.825, 6.12, 2.941], [7.938, 1.981, 5.983], [0.231, 4.913, 9.781], [9.464, 8.228, 5.47], [9.439, 9.821, 1.351], [9.512, 5.054, 1.593], [0.479, 2.146, 8.231], [10.107, 1.384, 0.02], [2.757, 3.504, 10.962], [2.646, 4.098, 8.047], [0.542, 10.719, 6.082]], "B": [[3.65, 3.081, 4.624], [5.958, 1.919, 1.813], [4.709, 4.767, 1.621], [7.857, 9.807, 3.482], [0.16, 6.669, 3.695], [0.283, 7.781, 8.879], [7.978, 5.33, 9.375], [9.825, 9.903, 9.633], [5.796, 8.927, 2.595]], "O": [[10.638, 8.874, 9.43], [1.946, 2.623, 7.46], [8.943, 10.405, 8.703], [10.41, 1.161, 1.792], [3.549, 8.076, 6.776], [0.248, 1.73, 9.868], [6.496, 9.827, 3.321], [10.919, 9.395, 2.086], [8.706, 5.282, 8.222], [2.31, 9.789, 2.796], [3.196, 7.354, 1.132], [3.632, 2.193, 10.229], [4.436, 0.867, 7.952], [9.163, 3.561, 2.514], [7.446, 4.208, 9.964], [2.111, 1.132, 2.334], [7.352, 5.936, 4.534], [4.094, 4.154, 5.366], [6.284, 7.667, 2.312], [10.737, 7.346, 4.744], [9.029, 2.207, 4.538], [6.344, 5.547, 6.874], [0.12, 6.573, 9.396], [8.554, 10.726, 2.643], [2.144, 10.684, 6.597], [2.673, 5.73, 7.499], [1.635, 3.4, 1.242], [3.927, 7.836, 4.184], [5.988, 7.891, 5.748], [0.261, 0.068, 4.428], [0.68, 3.027, 3.754], [10.659, 0.832, 7.203], [3.297, 10.214, 0.07], [6.366, 2.704, 5.902], [3.996, 4.595, 0.61], [6.948, 1.81, 2.758], [8.078, 0.294, 6.336], [8.665, 2.776, 7.331], [8.539, 8.955, 4.205], [10.153, 9.611, 6.423], [6.232, 1.973, 9.46], [5.45, 5.068, 2.594], [1.174, 8.014, 7.847], [5.673, 8.132, 10.764], [4.863, 1.131, 1.822], [4.439, 3.527, 8.16], [1.371, 6.913, 3.127], [10.785, 3.865, 8.325], [7.76, 6.538, 9.934], [4.596, 10.106, 5.52], [10.416, 5.57, 3.14], [8.41, 7.35, 6.503], [7.97, 5.927, 1.611], [6.15, 2.892, 0.851], [3.224, 3.351, 3.337], [10.256, 4.674, 0.131], [9.841, 10.615, 10.834], [8.451, 1.989, 0.108], [4.622, 9.326, 2.038], [3.617, 1.814, 5.106], [3.261, 7.661, 9.342], [1.934, 4.353, 9.69], [8.358, 8.663, 0.726], [9.941, 4.494, 5.855]], "Si": [[9.303, 10.821, 7.204], [4.511, 8.482, 5.571], [4.663, 2.057, 9.011], [2.658, 7.298, 7.859], [9.471, 4.147, 7.392], [1.879, 2.737, 2.655], [7.137, 2.758, 10.565], [7.063, 6.7, 5.945]], "Ti": [[10.156, 3.864, 4.155], [8.737, 1.717, 2.754], [0.669, 10.855, 2.754], [2.784, 7.981, 2.786], [5.43, 4.028, 6.569], [3.57, 10.867, 1.693], [3.701, 0.446, 6.33], [3.901, 8.405, 10.851], [7.217, 7.401, 0.397]]}}, "run_times": ["melt and quench on the learned potential PET-MAD-S 1.6 (with VASP's single points, to correct its pressure), 6 runs (98 to 101 atoms): 3,127 to 8,414 s each on 4 vCPUs (AMD EPYC, Intel Xeon).", "r²SCAN+rVV10 relaxation in VASP, 6 runs (98 to 101 atoms): 250 to 915 s each on 16 vCPUs (AMD EPYC, Intel Xeon).", "r²SCAN response to a field in VASP, 4 runs (101 atoms): 1,284 to 1,816 s each on 16 vCPUs (AMD EPYC, Intel Xeon).", "r²SCAN+rVV10 force constants in VASP, 4 runs (101 atoms): 662 to 830 s each on 16 vCPUs (AMD EPYC, Intel Xeon).", "r²SCAN+rVV10 elastic constants in VASP, 6 runs (98 to 101 atoms): 729 to 1,459 s each on 16 vCPUs (AMD EPYC, Intel Xeon).", "HSE06 levels in VASP, 4 runs (101 atoms): 111 to 192 s each on 16 vCPUs (AMD EPYC, Intel Xeon).", "r²SCAN optical spectrum in VASP, 4 runs (101 atoms): 389 to 583 s each on 16 vCPUs (AMD EPYC, Intel Xeon).", "r²SCAN response to a field in VASP (again, by damped steps, as the Born charges had missed their sum rule), 2 runs (101 atoms): 2,358 to 2,513 s each on 16 vCPUs (AMD EPYC)."]}